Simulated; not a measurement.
{"formula": "C8H6N6O5", "space_group": "P-1", "property": "effective masses", "method": {"name": "r²SCAN+rVV10 without spin–orbit coupling or phonons, as the bare bands' conductivity masses, averaged over each edge's carriers at 300 K", "program": "The DFT code and BoltzTraP2 26.3.1"}, "notes": ["A carrier's mass is the harmonic mean over directions.", "The distance to the next band is the least at one k-point, among the states within 0.1 eV of the edge.", "A density-of-states mass gives the effective density of states at 300 K, and can lie under the conductivity mass where a band isn't parabolic.", "Coordinates of k are in the reciprocal axes of the conventional cell.", "The remaining notes are on the crystal's structure and ground state.", "In a crystal of molecules, the gap in r²SCAN+rVV10 was typically 35 to 45% narrower than by G₀W₀ in our tests."], "values": {"electron_mass_mₑ": 5.3, "electron_masses_by_direction_mₑ": {"at 9° from [101]": 3.0, "at 25° from the normal to the bc plane": 6.5, "at 10° from the normal to the ac plane": 13}, "electron_density_of_states_mass_mₑ": 4.6, "effective_density_of_conduction_states_at_300_K_per_cm3": 2.5e+20, "conduction_bottom_at": "zone-boundary point k = (0, 0, 0.5)", "distance_to_the_next_conduction_band_eV": 0.13, "hole_mass_mₑ": 7.9, "hole_masses_by_direction_mₑ": {"at 13° from [101]": 4.6, "at 12° from the normal to the ac plane": 8.6, "at 29° from the normal to the bc plane": 22}, "hole_density_of_states_mass_mₑ": 6.0, "effective_density_of_valence_states_at_300_K_per_cm3": 3.7e+20, "valence_top_at": "Γ", "distance_to_the_next_valence_band_eV": 0.01}, "structure": {"cell": {"a": 6.81, "b": 8.408, "c": 10.165, "alpha": 84.6, "beta": 74.84, "gamma": 62.98}, "sites": [["C", "2i", 0.1449, 0.1446, 0.1828], ["C", "2i", 0.1536, 0.5549, 0.7209], ["C", "2i", 0.178, 0.0398, 0.2988], ["C", "2i", 0.1998, 0.0705, 0.0546], ["C", "2i", 0.2601, 0.1878, 0.4484], ["C", "2i", 0.2631, 0.8549, 0.2791], ["C", "2i", 0.2813, 0.887, 0.0428], ["C", "2i", 0.3111, 0.777, 0.1533], ["H", "2i", 0.1687, 0.1554, 0.9677], ["H", "2i", 0.209, 0.2145, 0.5577], ["H", "2i", 0.234, 0.3112, 0.3939], ["H", "2i", 0.2659, 0.597, 0.6473], ["H", "2i", 0.3746, 0.6344, 0.1416], ["H", "2i", 0.4369, 0.0898, 0.4171], ["O", "2i", 0.1167, 0.1144, 0.4223], ["O", "2i", 0.288, 0.5981, 0.3893], ["O", "2i", 0.3226, 0.9054, 0.8108], ["O", "2i", 0.3676, 0.7752, 0.4829], ["O", "2i", 0.3554, 0.6548, 0.9048], ["N", "2i", -0.0008, 0.4059, 0.8488], ["N", "2i", 0.0454, 0.3324, 0.1981], ["N", "2i", 0.1401, 0.43, 0.1177], ["N", "2i", 0.1841, 0.3908, 0.7492], ["N", "2i", 0.3086, 0.735, 0.3929], ["N", "2i", 0.3249, 0.8094, 0.9097]], "relaxed_in": "r²SCAN+rVV10", "starting_structure": "a measured one from the Crystallography Open Database"}, "ground_state": {"method": "r²SCAN+rVV10", "program": "dft", "energy_above_hull_meV_per_atom": 567, "magnetic_order": "none"}, "notes_on_the_results": {"notes": ["The remaining notes are on the crystal's structure and ground state.", "Its volume ends 6% smaller than in the measured structure from which it began. The calculation leaves out thermal and zero-point expansion."], "on_the_method": {"known_error": "We have no test on crystals of molecules or on bands as narrow as its electrons' and holes', whose masses depend strongly on the functional, and whose real carriers often hop as small polarons."}}, "run_times": {"this_property": ["r²SCAN+rVV10 single point with band energies, 5 runs (50 atoms, 24 k-points): from 17 s (bands at 62 k-points) to 2.0 min (bands at 320 k-points) on 16 vCPUs, summing to 3.6 min.", "BoltzTraP2, band interpolation and Boltzmann transport (50 atoms, 9 bands, 376 irreducible k-points): 5 s on 4 vCPUs (Intel Xeon).", "Together these used 58 vCPU-minutes."]}}